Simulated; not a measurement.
{"formula": "Y3Ni4Si4", "space_group": "Immm", "property": "orbital make-up of the electronic states", "method": {"name": "r²SCAN, with Löwdin's projections of the states", "program": "our DFT code", "known_error": "In our tests on 61 crystals, our DFT code and VASP agreed within 0.05 eV on a centre and 1 point on a share nine times in ten, but another choice of orbitals often changes a share by 10 to 60% of itself, and typically moves a centre by 0.1 eV, or by 0.3 for an early metal's d and 0.7 for a metal's p."}, "notes": ["Our DFT code projects the states on free atoms' orbitals, made orthogonal by Löwdin's method, and our own script averages over energy, so counts and shares are approximate.", "A shell's centre is the mean energy of the middle 80% of its filled states, over all its element's atoms, and its marks are the means around their 10% and 90% points. Its count includes its share of the bonds, so a formally empty shell has one too.", "Energies are from the Fermi level, and states are counted down to −12 eV, or −17 for Y 4d and Si 3p. A shell may have gaps between its marks, so its centre is a mean and needn't be a level. Weight in a distant band can pull a mark far out, and the centre too.", "Densities of states are of both spins, and are converged to about 5%, except beside narrow peaks and in dips. Those at the Fermi level are averaged over about 0.1 eV, so beside a steep edge they take in its tail.", "The rest of the states lies in shells that aren't named, such as most elements' outer s, or in no orbital, as between the atoms. Most metals' empty p shells aren't projected on, so their neighbours' counts and shares take in part of that weight.", "The d shell of Y is wide enough to take in part of the neighbours' states, so its weight in the filled states and at the Fermi level can be too high."], "values": {"filled_shells": {"Y 4d": {"electrons_per_atom": 2.3, "centre_eV": -2.75, "lower_mark_eV": -7.5, "upper_mark_eV": -0.5}, "Ni 3d": {"electrons_per_atom": 8.8, "centre_eV": -2.0, "lower_mark_eV": -3.4, "upper_mark_eV": -0.9}, "Si 3p": {"electrons_per_atom": 3.1, "centre_eV": -2.99, "lower_mark_eV": -5.4, "upper_mark_eV": -0.7}}, "states_at_the_fermi_level_per_eV_per_atom": 0.54, "mean_states_per_eV_per_atom_in_ranges_from_the_fermi_level": {"−1.5 to 0 eV": 0.94, "−0.3 to 0 eV": 0.53, "0 to 0.3 eV": 0.56, "0 to 1.5 eV": 0.34}, "shares_at_the_fermi_level_percent": {"Ni 3d": 39, "Y 4d": 28, "Si 3p": 26, "the rest": 7}, "states_at_the_fermi_level_per_eV_per_atom_of_its_element": {"Y 4d": 0.56, "Ni 3d": 0.58, "Si 3p": 0.39}}, "structure": {"cell": {"a": 4.02, "b": 6.557, "c": 13.261}, "sites": [["Y", "2a", 0, 0, 0], ["Y", "4j", 0.5, 0, 0.3709], ["Ni", "8l", 0, 0.3045, 0.3219], ["Si", "4h", 0, 0.1872, 0.5], ["Si", "4i", 0, 0, 0.2182]], "relaxed_in": "r²SCAN", "starting_structure": "a calculated one from the Alexandria database"}, "ground_state": {"method": "r²SCAN", "program": "our DFT code", "energy_above_hull_meV_per_atom": 69, "magnetic_order": "none"}, "notes_on_the_results": {"notes": ["Within 1.5 eV of the Fermi level the density of states, per eV and atom and averaged over about 0.1 eV, is highest (2.29) at the lower end of that range. Within 1.5 eV of the Fermi level it is lowest (0.18) at +1.20 eV.", "The remaining notes are on the crystal's structure and ground state.", "Another structure of this formula, one built by analogy with a form of Ce₃Ni₄Si₄, in space group Immm too but with its atoms arranged differently, lies 69 meV per atom below the crystal."]}, "run_times": {"this_property": ["Our DFT code, r²SCAN single point with density of states (11 atoms, 9×9×9 k-mesh, 17×17×17 k-mesh for the density of states): 1.7 min on 16 vCPUs (Intel Xeon)."]}}